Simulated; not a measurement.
{"formula": "KAs4O6Cl", "space_group": "P6/mmm", "property": "electronic permittivity and Born charges", "method": {"name": "HSE06 perturbation theory, with the ions held, on the structure from r²SCAN+rVV10", "program": "dft", "known_error": "In our tests of HSE06 on 19 crystals without moments, the electronic permittivity was typically 2% from the measured one, and at worst 35% too low."}, "notes": ["The indices and the reflectance, at normal incidence, hold well below the gap and above the vibrations, and the polarisability is by Clausius and Mossotti's relation. A single permittivity is a mean over directions, and the single index and the reflectance follow from the mean electronic permittivity. The principal indices are listed lowest first, and the birefringence is their spread.", "Tensors have x along a and y in the plane of a and b, and a Born tensor is that of the atom at its site's listed position, with a row for each direction of the field.", "The structure's stability wasn't tested in HSE06.", "The remaining notes are on the crystal's structure and ground state.", "The gap in r²SCAN+rVV10 is typically 20 to 30% too narrow, by our tests."], "structure": {"cell": {"a": 5.237, "c": 8.738}, "sites": [["K", "1a", 0, 0, 0], ["As", "4h", "1/3", "2/3", 0.2933], ["O", "6i", 0.5, 0, 0.1814], ["Cl", "1b", 0, 0, 0.5]], "relaxed_in": "r²SCAN+rVV10", "starting_structure": "a measured one from the Crystallography Open Database"}, "values": {"electronic_permittivity": 3.43, "refractive_index": 1.85, "principal_refractive_indices": [1.655, 1.942, 1.942], "birefringence": 0.287, "reflectance_below_the_gap": 0.089, "electronic_polarisability_Å3_per_formula_unit": 22.2, "electronic_permittivity_tensor": [[3.77, 0, 0], [0, 3.77, 0], [0, 0, 2.74]], "born_charges_e": [{"site": "K", "mean": 1.31, "tensor": [[1.19, 0, 0], [0, 1.19, 0], [0, 0, 1.55]]}, {"site": "As", "mean": 2.94, "tensor": [[3.56, 0, 0], [0, 3.56, 0], [0, 0, 1.68]]}, {"site": "O", "mean": -1.91, "tensor": [[-0.82, 0, 0], [0, -3.71, 0], [0, 0, -1.18]]}, {"site": "Cl", "mean": -1.62, "tensor": [[-1.83, 0, 0], [0, -1.83, 0], [0, 0, -1.19]]}]}, "ground_state": {"method": "r²SCAN+rVV10", "program": "dft", "energy_above_hull_meV_per_atom": 0, "magnetic_order": "none"}, "run_times": {"this_property": ["HSE06 single point (12 atoms, 18 k-points): 9 s on 16 vCPUs (AMD EPYC).", "HSE06 DFPT permittivity and Born charges with their ground state (12 atoms, 18 k-points, further k-points of its own for the field's response): 40 s on 16 vCPUs (AMD EPYC).", "Together these used 13 vCPU-minutes."]}}